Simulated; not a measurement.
{"formula": "InPO4", "space_group": "Cmcm", "property": "point defect", "of": {"defect": "Nd on In's site"}, "method": {"name": "r²SCAN supercell at one k-point, searched from several starting structures in PBEsol, relaxed in VASP, given its energies by single points in our DFT code, corrected for its size, and set against HSE06's band edges, with the 4f electrons of Nd held in the core, as many as Nd³⁺ has", "program": "VASP 6.6.1 for the supercells' structures, with our DFT code for their energies, our DFT code for the band edges and the permittivity, and pydefect 0.10.1 for the correction", "known_error": "This sort of defect wasn't checked systematically, but donors' levels deeper than 0.1 eV were 0.4 eV from measured ones on average, and anion vacancies' 0.6 eV; any level at which the 4f shell of Nd gains or loses an electron is missing, and so is any charge that needs one, and localised holes were up to 0.8 eV too deep; formation energies were 0.5 eV off for Schottky and Frenkel pairs, nearly all in halides, and a like calculation of neutral oxygen vacancies was 0.8 eV off. All those tests but the oxygen vacancies' had VASP's energies for the supercells, and not our DFT code's. The cells weren't relaxed again in our DFT code, which would usually change the energies only slightly. A capture's relaxation and emission peak are more sensitive to that."}, "notes": ["Charges from +2 to −2 were calculated, in a supercell of 96 atoms whose images lie 10.7 Å apart. There, at one mean-value k-point, away from Γ, VASP relaxed 18 defect structures with PBEsol, and then, with r²SCAN, the best at each charge that the defect held. A relaxation stops, often at its first step in the second functional, once it is predicted to gain under 4 meV more in the first or 8 meV in the second, and that gain is counted. One that runs out of steps may have up to 50 meV left. The size correction (after Kumagai and Oba) uses a static permittivity of 6.1 to 11.8 by axis.", "The 4f electrons of Nd are held in the core, so any band edge, level or trapping that they would bring is left out.", "O₂ is taken as no richer than at 1000 K and 1 bar, and all else is at 0 K.", "An electron that might trap itself beside it wasn't sought. Only the nearest neighbours are listed, so longer bonds may be left out. HSE06 often makes so wide a gap too narrow, by a few tenths of an eV or, in the widest, by over 2 eV, so levels may lie further from one edge or both than is given, and one just inside the true gap may be missed. The edges' error also passes into the formation energies of charged states, and of those with a shallow or localised carrier.", "The remaining notes are on the crystal's structure and ground state.", "The gap in r²SCAN is typically 20 to 30% too narrow, by our tests."], "caution": "Some of these results are doubtful; see the notes after them.", "values": {"host_band_gap_eV": 4.46, "stable_charges": [1, 0], "transition_levels": [{"charges": "+1/0", "above_valence_band_eV": 0.84, "below_conduction_band_eV": 3.62, "kind": "hole localised at the defect"}], "formation_energy_with_fermi_level_at_valence_band_top_eV": {"+1": 0.35, "0": 1.19}, "formation_energy_with_fermi_level_in_mid_gap_eV": 1.19, "growth_for_these_energies": {"favours_the_defect": "most", "chemical_potentials_from_elements_at_0_K_eV": {"Nd": -6.55, "In": -0.52}, "in_equilibrium_with": ["solid NdPO₄ from the Materials Project"]}, "unpaired_electrons_outside_4f_shells": {"+1": 1, "0": 0}, "capture_of_a_carrier": {"charge_before": 1, "captures": "electron", "zero_phonon_line_eV": 3.62, "relaxation_energy_eV": 1.54, "mean_phonon_energy_meV": 83, "huang_rhys_factor": null, "classical_barrier_to_nonradiative_capture_eV": 0.7, "emission_peak_if_radiative_eV": 2.08, "emission_width_at_300_K_eV": 0.87}}, "structure": {"cell": {"a": 5.334, "b": 8.029, "c": 6.813}, "sites": [["In", "4a", 0, 0, 0], ["P", "4c", 0, 0.3528, 0.25], ["O", "8f", 0, 0.2537, 0.0609], ["O", "8g", 0.239, 0.4666, 0.25]], "relaxed_in": "r²SCAN", "starting_structure": "a measured one from the Crystallography Open Database"}, "ground_state": {"method": "r²SCAN", "program": "our DFT code", "energy_above_hull_meV_per_atom": 0, "magnetic_order": "none"}, "notes_on_the_results": {"notes": ["Aligned by the mean electrostatic potential, HSE06's valence-band top lies 0.84 eV below r²SCAN's, and its conduction-band bottom 0.30 eV above r²SCAN's, whose gap is 3.32 eV with the supercell's settings. Unless it is said below, a deep level stays put while those edges move, so its depth changes by that edge's shift.", "The formation energies and levels are from single points in our DFT code with r²SCAN, at the same k-point, on the structures that VASP relaxed: the perfect cell's and the defect's at charges of +2 and 0, and also as the trapped hole distorts it. The elements' energies are our DFT code's too, as the chemical potentials are. The structures, the spins, the orbitals that decide which states count and the relaxation that follows a capture are VASP's. So are r²SCAN's own gap and band edges above, and the energy by which the perfect crystal traps a carrier, which therefore compares only roughly with the energies here. Our DFT code holds the 4f electrons of Nd in the core too, with an f projector that was set by agreement with VASP.", "At the level (+1/0) the hole is localised on a single O (one with 1 Nd and 1 P neighbours). Its energy is taken from the orbital that it empties, in the distorted cell with that orbital filled, since r²SCAN would spread it out, and moves with the valence-band top from r²SCAN to HSE06.", "At a charge of 0, it has 8 O at 2.28 to 2.77 Å, where In had 6 O at 2.08 to 2.22 Å, and lies 0.4 Å off the site. At a charge of +1 the defect has the localised hole. 77% of its orbital is on one O. The O's bond to P, of 1.50 Å, lengthens by 0.09 Å, and its bond to Nd, of 2.28 Å, lengthens by 0.40 Å. The O moves 0.34 Å relative to those neighbours.", "At a charge of +1 the defect can capture an electron from the conduction-band bottom, which frees 3.62 eV. The atoms then move, by 11.9 amu^½ Å in mass-weighted distance, and give 1.54 eV to phonons, so the emission peaks at 2.08 eV. Of that relaxation, 0.38 eV is the correction for the cell's size, mostly for the ions' polarisation beyond it. The motion and its forces are only those within the cell. By the forces that set off that motion, the phonons' mean energy is 83 meV, and so the Huang–Rhys factor is 19. That makes the band 0.84 eV wide at half its height in the cold, and 0.87 eV at 300 K. The two states' parabolas cross 0.70 eV up, which is the classical barrier to capture without light. Any error in HSE06's gap passes into these energies. Stiff modes rule the phonons' mean energy, and far softer ones the atoms' motion, so that Huang–Rhys factor can't be trusted. This isn't the light of a transition within Nd's own d or f shells, which wasn't calculated. In our tests in GaN, this method's emission peaks were 0.15 to 0.9 eV too low.", "By this method a hole also traps itself in the perfect crystal, by 0.65 eV, so no more than the rest of its depth binds it to the defect.", "With the Fermi level at the valence-band top, the formation energy is 1.42 eV at a charge of +2. By these runs that charge is never stable, and in a larger cell the defect may not keep it."]}, "run_times": {"this_property": ["Our DFT code, r²SCAN single point, 2 runs: 4 s (12 atoms, 60 k-points) and 27 s (96 atoms, 1 k-point) on 4 vCPUs.", "Our DFT code, r²SCAN single point, 3 runs (96 atoms, 1 k-point): from 12 s (charged cell) to 20 s on 16 vCPUs (Intel Xeon), summing to 47 s.", "Our DFT code, HSE06 single point with band energies (12 atoms, 48 k-points, bands at 1 k-point): 19 s on 16 vCPUs (AMD EPYC).", "Our DFT code, r²SCAN single point with band energies, 2 runs (12 atoms, 180 k-points): 6 s (bands at 4 k-points) and 12 s (bands at 18 k-points) on 4 vCPUs.", "Our DFT code, r²SCAN DFPT Γ-point phonons, permittivity and Born charges with their ground state (12 atoms, 60 k-points, further k-points of its own for the field's response): 15 s on 16 vCPUs (AMD EPYC).", "pydefect, finite-size charge corrections, 28 runs: 2 to 5 s each on 4 vCPUs (AMD EPYC), summing to 88 s.", "Its runs, timed or not, include those on the perfect crystal, and any on an element, but not those behind its hull of competing phases."]}}